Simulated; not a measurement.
{"formula": "CaLaPtAg", "space_group": "Amm2", "property": "optical response and colour of a metal", "method": {"name": "r²SCAN", "program": "dft", "known_error": "In our tests on 21 metals, its reflectance near 633 nm missed the measured one by 4 percentage points in the median, but by 19 to 28 in copper, TiN and AuAl₂, and in an earlier test by 38 in VN."}, "notes": ["The spectrum is that of independent particles, without local fields or spin–orbit coupling. The free electrons' damping isn't calculated, but taken as 0.1 eV. The transitions between bands are smeared by 0.1 eV, and their lifetimes, which would smooth peaks and dips, are left out.", "A reflectance is a flat surface's at normal incidence, and the colour is that of its mirror reflection in daylight. They and ε are means over polarisations. The film is free-standing and has that mean ε, and the sunlight is AM1.5G. The sphere is far smaller than the wavelength, and a value for a range is a mean over photon energy.", "r²SCAN puts the filled d bands of Ag too high, so any transitions from them begin too low, in a true metal by some tenths of an eV. r²SCAN misplaces the f levels of La, so the transitions from or to them are unreliable.", "The lowest plasmon is taken as the first energy at which ε₁ rises through zero with an ε₂ under 2, or under 5 if that zero is sharp. The strongest peak of energy loss can lie far higher. Over 8 eV ε₁ often grazes zero, so the plasmon can be many eV wide, and another zero could have counted. Its energy hasn't been tested against measurement."], "structure": {"cell": {"a": 4.38, "b": 4.062, "c": 11.576}, "sites": [["Ca", "2a", 0, 0, 0], ["La", "2b", 0.5, 0, 0.2774], ["Pt", "2a", 0, 0, 0.731], ["Ag", "2b", 0.5, 0, 0.5635]], "relaxed_in": "r²SCAN", "starting_structure": "a calculated one from the Alexandria database"}, "values": {"unscreened_plasma_energy_of_free_electrons_eV": 3.75, "least_unscreened_plasma_energy_over_polarisations_eV": 3.25, "polarisation_of_plasmon_and_onset": "along a", "lowest_plasmon_eV": 11.03, "interband_onset_eV": null, "reflectance_percent": {"450 nm": 43, "550 nm": 43, "633 nm": 47, "650 nm": 48}, "permittivity_at_633_nm": {"ε1": -1.5, "ε2": 11}, "interband_ε2": {"0.5 eV": 72, "0.75 eV": 38, "1 eV": 27, "1.25 eV": 20, "1.5 eV": 15, "2 eV": 11, "3 eV": 10, "5 eV": 5.4}, "plasmonic_quality_−ε1/ε2_at_633_nm": 0.14, "colour_CIELAB": {"L*": 73, "a*": 1, "b*": 2, "C*": 2}, "sunlight_absorbed_by_an_opaque_piece_percent": 44, "daylight_through_a_10_nm_film_percent": 38, "width_of_hyperbolic_range_eV": 0.0, "absorption_of_a_small_sphere_in_water_um2_per_um3": {"400 to 700 nm": 23, "700 to 1350 nm": 8.0}, "mean_interband_ε2_from_800_to_2500_nm": 31}, "ground_state": {"method": "r²SCAN", "program": "dft", "energy_above_hull_meV_per_atom": 40, "magnetic_order": "none"}, "notes_on_the_results": {"notes": ["The free electrons' plasma energy is 3.75 eV (4.0 along a, 3.9 along b and 3.2 along c). The plasmon is given for light polarised along a, where the crystal conducts best. That polarisation's ε₁ first rises through zero at 2.08 eV, but with an ε₂ of 12 that is too damped to count as a plasmon. The lowest zero that is sharp, or has little loss, is the plasmon at 11.03 eV.", "For light polarised along a, the ε₂ of the transitions between bands is already over 1 at 0.3 eV, the lowest energy that is looked at, so no onset is given. A clear window, in which it stays under 1 just above the plasmon, is looked for only where the plasmon lies under 5 eV.", "At 633 nm, depending on the polarisation, it reflects 49% along a, 46% along b and 47% along c, a contrast of 2 points by the unrounded values.", "The absorption of a small sphere of it in water has no strong, clear peak between 0.5 and 5 eV, but rises to 80 μm² per μm³ by 5 eV. The sphere's plasmon needs ε₁ near −3.5 and a small ε₂.", "From 2.09 eV to 3.75 eV, ε₁ is negative for one polarisation and positive for another, and that is the widest of several such stretches. But to count as hyperbolic it has to be larger in size than ε₂ in both, and no such range is 0.05 eV wide. Within that stretch it comes nearest at 2.58 eV, where ε is −2.4 + 12i along a, 3.6 + 8.8i along b and −3.2 + 7.9i along c."]}, "run_times": {"this_property": ["r²SCAN single point with independent-particle optics (4 atoms, 576 k-points, 82 bands, k·p interpolation between the k-points): 65 s on 4 vCPUs (AMD EPYC)."]}}